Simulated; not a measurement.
{"material": "amorphous SiO₂/largely crystalline HfO₂ with an oxide layer of 50% Pb and 50% Sr", "family": "dipole layers between amorphous silica and largely crystalline hafnia", "design": {"dopant": "Sr", "codopant": "Pb", "share": 50}, "added_cations_1e14_per_cm2": {"Pb": 3.63, "Sr": 3.63}, "method": "Learned potentials made this structure. NEP89 quenched the two films, and PET-MAD relaxed them, and then, with every mass set to 25 u, melted the middle of the stack at 5000 K, held it at 3200 K for 4.5 ps, cooled it to 1400 K in 9 ps and then to 100 K, and relaxed it. r²SCAN at 500 eV (PAW, Γ point, dipole correction) then relaxed it for up to 12 steps, towards 0.12 eV/Å. Atoms tagged 0 stayed where the potentials put them, and those tagged 2 moved as one body. The undoped stacks' and crystalline oxides' values were calculated beforehand in the DFT code, with the same PAW files. A threshold shift is the vacuum step of a blank, which is the same stack with a layer of HfO₂, less this stack's.", "check_against_measurements": "This method missed its check: for six elements, differences between mean shifts were 0.32 V off, where 0.25 was allowed and predicting no change gives 0.44. That supports a large change's direction, and not its size. The other quantities are unchecked. No measured shift was compared for Pb. Measured with Sr alone, in other stacks: the most negative of five caps of unknown dose (Kirsch et al., Applied Physics Letters, 2008), whose shifts were 0.25 to 0.6 V in size (Sivasubramani et al., VLSI Symposium 2007).", "limits": "There is no silicon channel, gate metal or fixed charge, and the layer was put at the interface by hand. The potentials have no explicit long-range electrostatics. PET-MAD's energies favour large dipoles more than r²SCAN's do, so it probably exaggerates differences between layers. The slab's free faces can set its gap. The melt's height is fixed by an assumed volume for each oxide, which the added thickness mostly repeats.", "note": "This is one small glass. Its step scatters from glass to glass by 0.6 to 1.2 V, depending on the layer, so only the mean of many is a prediction. A state's shares are as the DFT code divides it among the atoms, and another division would give other shares.", "zero_of_the_shifts": "The blank only adds HfO₂ to HfO₂, which should shift nothing, yet its vacuum step lies 0.26 ± 0.05 V from that of the stack with no layer, for an unknown cause. So the zero of these shifts is unsure by about that much, and those from the blank were mostly more negative than the measured ones.", "threshold_shift_of_all_cells_V": {"mean": -1.064, "standard_error": 0.081, "cells": 126, "mean_from_the_stack_with_no_layer": -0.791}, "r2SCAN": {"vacuum_step_hafnia_less_silica_eV": -0.104, "slab_gap_eV": 3.535, "highest_filled_state_shares": {"Si": 0.0, "O": 0.95, "Hf": 0.05, "Pb": 0.0, "Sr": 0.0}, "lowest_empty_state_shares": {"Si": 0.0, "O": 0.4, "Hf": 0.06, "Pb": 0.44, "Sr": 0.09}, "threshold_shift_V": -1.162, "largest_force_left_eV_per_angstrom": 0.116, "dopants": {"Pb": {"effective_coordination_number": 3.28, "oxygen_bond_angstrom": 2.313, "share_of_its_oxygens_on_Si": 0.18, "share_of_its_oxygens_on_Hf": 0.82}, "Sr": {"effective_coordination_number": 4.71, "oxygen_bond_angstrom": 2.478, "share_of_its_oxygens_on_Si": 0.55, "share_of_its_oxygens_on_Hf": 0.45}}, "Si_O_Si_bridges": 45, "oxygens_on_one_Si": 6, "O_O_bonds": 0}, "structure_from_the_learned_potentials": {"cell_angstrom": [10.5, 10.5, 29.0], "elements": "Si O Si O O O O O O Si O O Si O O O Si O O O Si O O O Si O O O O O Si O Si Si Si Si Si Si O O O O O Si Si O O O Si O O Si O Si Si O O Si O Si O O O O Si O O O O O Si O O O O Hf O O O O Hf O O Hf O Hf Hf O O O O O Hf O Hf O Hf O Hf Hf Hf O Hf O Hf O Hf O Hf O O Hf O O Hf O Hf O O O O O O Hf Hf Hf Hf O O O O Hf O O O O O O O O O Hf O O O O O O O Pb Sr Pb Pb Sr Sr Pb O O Sr O", "tags": "1101011001111011100000001111101011110001110010010010100110011011100100011222211212221212111121121112121222112221121122111211122112222222111122121111111111111111", "positions_angstrom": [[8.574, 5.517, 11.219], [7.201, 0.144, 12.039], [9.562, 9.841, 6.332], [9.071, 9.166, 9.82], [8.583, 8.67, 5.724], [9.429, 4.232, 10.585], [0.66, 2.946, 12.211], [3.155, 3.699, 7.887], [9.185, 4.072, 5.627], [2.33, 6.376, 10.523], [3.51, 9.725, 10.19], [10.27, 0.495, 11.451], [7.911, 8.048, 9.536], [2.905, 9.26, 7.62], [1.957, 7.606, 9.549], [5.771, 3.425, 9.718], [2.392, 9.149, 9.173], [1.441, 1.63, 7.323], [7.373, 2.01, 5.807], [2.531, 6.176, 7.337], [7.741, 3.559, 6.258], [5.068, 5.57, 7.617], [2.299, 7.861, 5.396], [6.284, 1.317, 8.078], [10.316, 1.549, 12.687], [1.194, 2.988, 9.613], [6.71, 8.445, 10.574], [4.514, 4.458, 11.955], [3.885, 1.224, 12.108], [8.574, 0.166, 7.349], [3.715, 10.218, 11.754], [7.752, 3.458, 7.914], [1.654, 8.242, 12.63], [6.909, 2.539, 8.968], [5.832, 3.935, 11.267], [7.559, 1.684, 11.769], [7.122, 0.737, 6.822], [2.515, 6.272, 5.719], [0.587, 4.054, 7.343], [0.363, 8.453, 11.654], [6.342, 2.668, 12.215], [3.52, 5.623, 9.74], [2.121, 0.061, 5.419], [1.067, 1.28, 5.754], [6.563, 9.174, 12.032], [4.037, 5.784, 5.243], [10.129, 0.573, 5.42], [1.027, 9.964, 9.476], [3.575, 5.255, 8.171], [0.416, 9.106, 6.844], [6.978, 5.105, 11.414], [7.108, 8.424, 6.423], [9.206, 5.919, 12.616], [5.492, 5.781, 6.056], [1.964, 9.177, 6.294], [4.95, 9.245, 12.281], [1.342, 7.711, 14.099], [1.657, 3.068, 8.059], [7.347, 8.009, 7.982], [0.474, 3.811, 10.795], [8.52, 6.622, 10.0], [6.373, 9.893, 6.264], [2.688, 7.079, 11.963], [1.259, 5.243, 11.011], [10.409, 9.634, 10.594], [0.985, 2.749, 5.045], [1.237, 5.369, 5.171], [7.81, 1.91, 10.176], [6.233, 7.219, 5.79], [6.572, 4.59, 5.73], [0.334, 4.105, 5.742], [7.048, 8.255, 13.256], [2.425, 6.784, 18.238], [2.324, 8.183, 22.135], [0.561, 3.25, 23.95], [4.073, 7.069, 22.421], [5.819, 5.663, 21.936], [0.282, 9.392, 16.587], [4.042, 6.867, 20.261], [7.577, 0.443, 23.887], [5.872, 0.293, 19.769], [4.069, 3.254, 23.948], [0.568, 0.441, 23.893], [4.067, 1.818, 22.423], [5.761, 6.926, 18.343], [0.573, 7.066, 22.428], [9.89, 0.634, 16.021], [7.565, 3.252, 23.946], [4.865, 4.665, 17.757], [5.765, 9.449, 18.125], [0.546, 1.557, 20.328], [7.218, 4.199, 19.18], [9.316, 4.402, 23.523], [9.092, 1.088, 17.885], [3.65, 5.604, 16.386], [2.312, 0.406, 21.938], [9.298, 0.528, 19.818], [10.426, 2.625, 16.134], [4.105, 8.186, 18.594], [2.315, 4.401, 23.523], [4.114, 2.839, 18.485], [5.817, 2.934, 22.128], [0.698, 8.097, 18.486], [4.066, 5.693, 23.889], [0.563, 1.816, 22.421], [4.08, 8.502, 23.95], [7.489, 7.992, 18.506], [0.752, 6.871, 20.234], [5.818, 4.403, 23.517], [7.573, 8.502, 23.948], [5.824, 8.186, 22.126], [2.27, 0.348, 19.758], [2.326, 1.779, 18.301], [9.316, 5.662, 21.942], [2.37, 5.567, 19.879], [7.756, 9.596, 19.685], [9.326, 9.654, 23.519], [9.327, 8.184, 22.134], [1.141, 4.322, 18.862], [0.279, 0.922, 14.077], [7.556, 1.552, 20.31], [0.578, 8.499, 23.955], [9.392, 7.304, 18.188], [5.773, 5.453, 19.716], [1.411, 3.378, 17.114], [7.568, 1.818, 22.417], [5.826, 9.651, 23.518], [7.394, 8.088, 16.411], [4.089, 1.585, 20.23], [5.821, 0.409, 21.936], [7.564, 5.695, 23.895], [7.573, 7.069, 22.422], [4.07, 0.443, 23.891], [2.314, 2.93, 22.138], [9.322, 0.409, 21.932], [2.31, 5.658, 21.94], [5.714, 1.665, 18.173], [7.433, 6.769, 20.222], [4.356, 5.225, 14.665], [4.104, 9.628, 20.032], [0.567, 5.691, 23.9], [2.325, 9.652, 23.523], [1.668, 5.112, 16.066], [9.315, 2.936, 22.13], [3.324, 3.173, 16.497], [0.392, 9.633, 19.671], [3.917, 7.689, 16.372], [3.968, 4.245, 19.996], [8.245, 10.453, 15.257], [7.451, 2.886, 17.454], [5.118, 6.58, 12.93], [6.085, 9.705, 15.842], [2.436, 9.322, 15.648], [0.609, 5.328, 13.854], [4.106, 2.91, 13.743], [8.843, 8.168, 14.734], [2.468, 9.625, 12.655], [8.785, 2.114, 12.724], [9.367, 5.192, 19.668], [2.442, 9.394, 18.165]]}, "structure_after_r2SCAN": {"cell_angstrom": [10.5, 10.5, 29.0], "elements": "Si O Si O O O O O O Si O O Si O O O Si O O O Si O O O Si O O O O O Si O Si Si Si Si Si Si O O O O O Si Si O O O Si O O Si O Si Si O O Si O Si O O O O Si O O O O O Si O O O O Hf O O O O Hf O O Hf O Hf Hf O O O O O Hf O Hf O Hf O Hf Hf Hf O Hf O Hf O Hf O Hf O O Hf O O Hf O Hf O O O O O O Hf Hf Hf Hf O O O O Hf O O O O O O O O O Hf O O O O O O O Pb Sr Pb Pb Sr Sr Pb O O Sr O", "tags": "1101011001111011100000001111101011110001110010010010100110011011100100011222211212221212111121121112121222112221121122111211122112222222111122121111111111111111", "positions_angstrom": [[8.518, 5.531, 11.141], [7.188, 0.183, 11.968], [9.562, 9.841, 6.332], [9.037, 9.225, 9.758], [8.583, 8.67, 5.724], [9.392, 4.264, 10.495], [0.61, 3.016, 12.156], [3.155, 3.699, 7.887], [9.185, 4.072, 5.627], [2.271, 6.434, 10.468], [3.493, 9.789, 10.127], [10.203, 0.608, 11.33], [7.897, 8.087, 9.521], [2.905, 9.26, 7.62], [1.898, 7.661, 9.5], [5.708, 3.406, 9.664], [2.359, 9.198, 9.153], [1.441, 1.63, 7.323], [7.373, 2.01, 5.807], [2.531, 6.176, 7.337], [7.741, 3.559, 6.258], [5.068, 5.57, 7.617], [2.299, 7.861, 5.396], [6.284, 1.317, 8.078], [10.272, 1.616, 12.602], [1.186, 3.003, 9.602], [6.666, 8.49, 10.508], [4.462, 4.488, 11.864], [3.832, 1.322, 12.019], [8.574, 0.166, 7.349], [3.678, 10.314, 11.68], [7.752, 3.458, 7.914], [1.594, 8.338, 12.555], [6.886, 2.551, 8.956], [5.776, 3.942, 11.206], [7.523, 1.731, 11.746], [7.122, 0.737, 6.822], [2.515, 6.272, 5.719], [0.587, 4.054, 7.343], [0.303, 8.549, 11.585], [6.3, 2.708, 12.177], [3.489, 5.684, 9.72], [2.121, 0.061, 5.419], [1.067, 1.28, 5.754], [6.514, 9.234, 11.957], [4.037, 5.784, 5.243], [10.129, 0.573, 5.42], [1.004, 10.035, 9.419], [3.575, 5.255, 8.171], [0.416, 9.106, 6.844], [6.926, 5.113, 11.284], [7.108, 8.424, 6.423], [9.108, 5.938, 12.546], [5.492, 5.781, 6.056], [1.964, 9.177, 6.294], [4.907, 9.34, 12.204], [1.252, 7.837, 14.019], [1.657, 3.068, 8.059], [7.347, 8.009, 7.982], [0.432, 3.858, 10.736], [8.512, 6.664, 9.956], [6.373, 9.893, 6.264], [2.608, 7.146, 11.904], [1.197, 5.301, 10.927], [10.365, 9.724, 10.522], [0.985, 2.749, 5.045], [1.237, 5.369, 5.171], [7.803, 1.964, 10.158], [6.233, 7.219, 5.79], [6.572, 4.59, 5.73], [0.334, 4.105, 5.742], [6.969, 8.284, 13.156], [2.227, 6.886, 17.916], [2.076, 8.286, 21.806], [0.313, 3.352, 23.621], [3.825, 7.172, 22.092], [5.571, 5.765, 21.607], [0.059, 9.526, 16.359], [3.806, 6.962, 19.947], [7.33, 0.545, 23.558], [5.647, 0.412, 19.448], [3.821, 3.356, 23.619], [0.32, 0.543, 23.563], [3.819, 1.921, 22.094], [5.509, 7.014, 18.024], [0.325, 7.169, 22.099], [9.669, 0.743, 15.787], [7.317, 3.355, 23.617], [4.652, 4.739, 17.434], [5.547, 9.552, 17.823], [0.302, 1.669, 19.993], [6.988, 4.297, 18.837], [9.068, 4.505, 23.194], [8.817, 1.264, 17.585], [3.44, 5.809, 16.174], [2.064, 0.508, 21.609], [9.054, 0.64, 19.511], [10.198, 2.763, 15.83], [3.89, 8.311, 18.323], [2.067, 4.504, 23.194], [3.878, 2.92, 18.154], [5.569, 3.036, 21.799], [0.461, 8.195, 18.194], [3.818, 5.796, 23.56], [0.315, 1.918, 22.092], [3.832, 8.604, 23.621], [7.251, 8.08, 18.212], [0.511, 6.969, 19.901], [5.57, 4.506, 23.188], [7.325, 8.605, 23.618], [5.576, 8.288, 21.797], [2.018, 0.458, 19.453], [2.075, 1.852, 17.971], [9.068, 5.765, 21.613], [2.138, 5.665, 19.566], [7.54, 9.702, 19.348], [9.078, 9.757, 23.19], [9.079, 8.286, 21.805], [0.912, 4.414, 18.561], [0.255, 0.93, 13.949], [7.306, 1.658, 19.984], [0.33, 8.601, 23.626], [9.161, 7.409, 17.841], [5.534, 5.542, 19.395], [1.193, 3.46, 16.822], [7.321, 1.921, 22.088], [5.578, 9.754, 23.189], [7.14, 8.138, 16.125], [3.845, 1.694, 19.891], [5.573, 0.512, 21.607], [7.316, 5.797, 23.566], [7.325, 7.172, 22.093], [3.822, 0.545, 23.562], [2.066, 3.033, 21.809], [9.074, 0.511, 21.602], [2.062, 5.76, 21.611], [5.484, 1.77, 17.835], [7.198, 6.852, 19.89], [4.077, 5.39, 14.435], [3.886, 9.74, 19.74], [0.319, 5.794, 23.571], [2.077, 9.754, 23.194], [1.494, 5.219, 15.86], [9.067, 3.039, 21.8], [3.108, 3.207, 16.165], [0.129, 9.736, 19.358], [3.751, 7.879, 16.093], [3.727, 4.343, 19.657], [8.084, 10.496, 14.992], [7.194, 3.021, 17.091], [5.062, 6.641, 12.777], [5.878, 9.771, 15.517], [2.254, 9.556, 15.468], [0.574, 5.43, 13.694], [3.964, 3.004, 13.707], [8.756, 8.202, 14.637], [2.421, 9.708, 12.551], [8.742, 2.171, 12.704], [9.139, 5.28, 19.342], [2.204, 9.492, 17.9]]}, "run_times": ["melt and quench of 2 cells with the learned potential PET-MAD, 64 runs (160 atoms): 3,573 to 6,079 s each on 4 vCPUs (AMD EPYC, Intel Xeon).", "r²SCAN relaxation, 128 runs (160 atoms): 104 to 586 s each on 16 vCPUs (AMD EPYC, Intel Xeon).", "HSE06 single point, 4 runs (160 atoms): 405 to 635 s each on 16 vCPUs (AMD EPYC)."]}